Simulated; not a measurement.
{"material": "amorphous AlScO₃ on 4H-SiC", "family": "amorphous insulators on GaN and silicon carbide", "design": {"channel": "4H-SiC", "host": "Al", "guest": "Sc", "share": 0.5, "nitrogen": 0}, "what": "one periodic stack of amorphous AlScO₃ and 4H-SiC(0001), with two interfaces", "formula": "Al21Sc21C120H24O75Si120", "method": "Quenched from the melt with the learned potential PET-MAD, and partly relaxed in r²SCAN with the channel's inner planes held. The barriers use this stack's line-up, HSE06 edges for the channel, and dielectric-dependent PBE0 edges for the vibrating glass. The channel is two mirrored halves, whose backs are capped with hydrogen and face each other across a gap.", "check_against_measurements": {"summary": "Barriers for holes were compared with 18 photoemission values from three groups, mostly of simple oxides on GaN. A change of insulator within one group's values was 0.63 eV off, against 1.03 eV for predicting no change, but among the metal oxides alone it was hardly better than predicting no change. Barriers for electrons failed the same check (1.6 eV off, no better than no change), and oxynitrides, the interface's own dipole and the other properties are unchecked.", "properties": {"barrier for holes": {"bar": "missed, with an error in a change of 0.63 eV, where 0.5 was allowed and predicting no change gives 1.03", "least_change_taken_as_resolved": "0.65 eV"}}, "failed": {"barrier for electrons": "an error in a change of 1.63 eV, against a bar of 0.50 and 1.60 for predicting no change"}}, "caveats": ["The hybrid's gaps of these glasses can miss those of real films by about 2 eV either way. Silica's is 9.9 eV against a measured 8.9 (Afanas'ev and Stesmans, 2000), and MgO's barriers on GaN are 2.3 eV for holes and 0.1 for electrons, against a measured 1.2 and 2.8 (Supardan and colleagues, 2019)."], "caution": "Some of these results are doubtful; see the notes after them.", "against_photoemission": "This very pair wasn't compared. In the check's Al₂O₃ on 4H-SiC, the insulator's conduction edge over the channel's valence edge is 0.82 eV below one group's measured value, and the barrier for holes is 0.71 eV above one group's measured value. In the check's Al₂Hf₂O₇ on 4H-SiC, the insulator's conduction edge over the channel's valence edge is 0.24 eV below one group's measured value, and the barrier for holes is 1.01 eV above one group's measured value. This design may miss by another amount.", "quench_ps": 13.8, "barriers_ev": {"electrons": 1.596, "holes": 1.799}, "r2scan_gap_at_one_k_point_ev": 2.724, "largest_force_left_ev_angstrom": 0.048, "structure_from_learned_potential": {"lattice_angstrom": [[9.228, 5.328, 0.0], [-9.228, 5.328, 0.0], [0.0, 0.0, 44.078]], "sites_fractional": [["Si", 0.0038, 0.5091, 0.6216], ["Si", 0.1714, 0.8411, 0.621], ["Si", 0.003, 0.0139, 0.6218], ["Si", 0.1687, 0.3449, 0.6208], ["Si", 0.3321, 0.6727, 0.6209], ["Si", 0.3354, 0.1713, 0.621], ["Si", 0.4975, 0.5037, 0.6227], ["Si", 0.6698, 0.8407, 0.6209], ["Si", 0.5025, 0.0035, 0.6212], ["Si", 0.6673, 0.3409, 0.6229], ["Si", 0.8344, 0.6739, 0.6231], ["Si", 0.837, 0.1736, 0.6212], ["C", 0.1671, 0.6732, 0.6067], ["C", 0.3361, 0.0048, 0.6065], ["C", 0.1702, 0.1765, 0.6076], ["C", 0.3358, 0.5073, 0.6073], ["C", 0.5014, 0.8371, 0.6073], ["C", 0.5018, 0.3398, 0.6081], ["C", 0.6669, 0.6698, 0.6086], ["C", 0.8348, 0.0063, 0.6067], ["C", 0.6685, 0.1736, 0.6085], ["C", 0.8351, 0.507, 0.6087], ["C", 0.0016, 0.8412, 0.6092], ["C", 0.0015, 0.3413, 0.6069], ["Si", 0.1667, 0.6677, 0.5642], ["Si", 0.3337, 0.0005, 0.5642], ["Si", 0.1671, 0.1683, 0.5646], ["Si", 0.334, 0.501, 0.5644], ["Si", 0.5001, 0.8339, 0.5645], ["Si", 0.5005, 0.3346, 0.5648], ["Si", 0.6666, 0.6667, 0.565], ["Si", 0.8335, 0.0011, 0.5643], ["Si", 0.6669, 0.168, 0.565], ["Si", 0.8335, 0.5012, 0.565], ["Si", 1.0, 0.8346, 0.5651], ["Si", 0.0001, 0.3347, 0.5643], ["C", 0.1667, 0.5, 0.5504], ["C", 0.3333, 0.8333, 0.5504], ["C", 0.1667, 1.0, 0.5504], ["C", 0.3333, 0.3333, 0.5504], ["C", 0.5, 0.6667, 0.5504], ["C", 0.5, 0.1667, 0.5504], ["C", 0.6667, 0.5, 0.5504], ["C", 0.8333, 0.8333, 0.5504], ["C", 0.6667, 1.0, 0.5504], ["C", 0.8333, 0.3333, 0.5504], ["C", 0.0, 0.6667, 0.5504], ["C", 0.0, 0.1667, 0.5504], ["Si", 0.1667, 0.5, 0.5075], ["Si", 0.3333, 0.8333, 0.5075], ["Si", 0.1667, 1.0, 0.5075], ["Si", 0.3333, 0.3333, 0.5075], ["Si", 0.5, 0.6667, 0.5075], ["Si", 0.5, 0.1667, 0.5075], ["Si", 0.6667, 0.5, 0.5075], ["Si", 0.8333, 0.8333, 0.5075], ["Si", 0.6667, 1.0, 0.5075], ["Si", 0.8333, 0.3333, 0.5075], ["Si", 0.0, 0.6667, 0.5075], ["Si", 0.0, 0.1667, 0.5075], ["C", 0.1667, 0.6667, 0.4932], ["C", 0.3333, 0.0, 0.4932], ["C", 0.1667, 0.1667, 0.4932], ["C", 0.3333, 0.5, 0.4932], ["C", 0.5, 0.8333, 0.4932], ["C", 0.5, 0.3333, 0.4932], ["C", 0.6667, 0.6667, 0.4932], ["C", 0.8333, 0.0, 0.4932], ["C", 0.6667, 0.1667, 0.4932], ["C", 0.8333, 0.5, 0.4932], ["C", 0.0, 0.8333, 0.4932], ["C", 0.0, 0.3333, 0.4932], ["Si", 0.1667, 0.6667, 0.4503], ["Si", 0.3333, 0.0, 0.4503], ["Si", 0.1667, 0.1667, 0.4503], ["Si", 0.3333, 0.5, 0.4503], ["Si", 0.5, 0.8333, 0.4503], ["Si", 0.5, 0.3333, 0.4503], ["Si", 0.6667, 0.6667, 0.4503], ["Si", 0.8333, 0.0, 0.4503], ["Si", 0.6667, 0.1667, 0.4503], ["Si", 0.8333, 0.5, 0.4503], ["Si", 0.0, 0.8333, 0.4503], ["Si", 0.0, 0.3333, 0.4503], ["C", 1.0, 0.5, 0.4362], ["C", 0.1667, 0.8333, 0.4362], ["C", 0.0, 0.0, 0.4362], ["C", 0.1667, 0.3333, 0.4362], ["C", 0.3333, 0.6667, 0.4362], ["C", 0.3333, 0.1667, 0.4362], ["C", 0.5, 0.5, 0.4362], ["C", 0.6667, 0.8333, 0.4362], ["C", 0.5, 1.0, 0.4362], ["C", 0.6667, 0.3333, 0.4362], ["C", 0.8333, 0.6667, 0.4362], ["C", 0.8333, 0.1667, 0.4362], ["Si", 1.0, 0.5, 0.3932], ["Si", 0.1667, 0.8333, 0.3932], ["Si", 0.0, 0.0, 0.3932], ["Si", 0.1667, 0.3333, 0.3932], ["Si", 0.3333, 0.6667, 0.3932], ["Si", 0.3333, 0.1667, 0.3932], ["Si", 0.5, 0.5, 0.3932], ["Si", 0.6667, 0.8333, 0.3932], ["Si", 0.5, 1.0, 0.3932], ["Si", 0.6667, 0.3333, 0.3932], ["Si", 0.8333, 0.6667, 0.3932], ["Si", 0.8333, 0.1667, 0.3932], ["C", 0.1667, 0.6667, 0.3789], ["C", 0.3333, 0.0, 0.3789], ["C", 0.1667, 0.1667, 0.3789], ["C", 0.3333, 0.5, 0.3789], ["C", 0.5, 0.8333, 0.3789], ["C", 0.5, 0.3333, 0.3789], ["C", 0.6667, 0.6667, 0.3789], ["C", 0.8333, 0.0, 0.3789], ["C", 0.6667, 0.1667, 0.3789], ["C", 0.8333, 0.5, 0.3789], ["C", 0.0, 0.8333, 0.3789], ["C", 0.0, 0.3333, 0.3789], ["H", 0.1667, 0.6667, 0.3546], ["H", 0.3333, 0.0, 0.3546], ["H", 0.1667, 0.1667, 0.3546], ["H", 0.3333, 0.5, 0.3546], ["H", 0.5, 0.8333, 0.3546], ["H", 0.5, 0.3333, 0.3546], ["H", 0.6667, 0.6667, 0.3546], ["H", 0.8333, 0.0, 0.3546], ["H", 0.6667, 0.1667, 0.3546], ["H", 0.8333, 0.5, 0.3546], ["H", 0.0, 0.8333, 0.3546], ["H", 0.0, 0.3333, 0.3546], ["Si", 0.0034, 0.5008, 0.0011], ["Si", 0.1657, 0.8291, 0.0006], ["Si", 0.0009, 0.9946, 0.998], ["Si", 0.1625, 0.3289, 0.001], ["Si", 0.3294, 0.6655, 0.9981], ["Si", 0.3341, 0.1691, 0.0023], ["Si", 0.5012, 0.5011, 0.0], ["Si", 0.6634, 0.8304, 0.9976], ["Si", 0.4962, 0.0017, 0.9991], ["Si", 0.6706, 0.3301, 0.0004], ["Si", 0.8323, 0.6651, 0.9998], ["Si", 0.8337, 0.1647, 0.9987], ["C", 0.1678, 0.6652, 0.0152], ["C", 0.3318, 0.0003, 0.0144], ["C", 0.1649, 0.1646, 0.0146], ["C", 0.3315, 0.4988, 0.0133], ["C", 0.4976, 0.8333, 0.0122], ["C", 0.504, 0.3351, 0.0145], ["C", 0.6661, 0.6671, 0.0137], ["C", 0.8327, 0.9971, 0.0122], ["C", 0.6663, 0.1624, 0.014], ["C", 0.8345, 0.4994, 0.0142], ["C", 0.9988, 0.8298, 0.0143], ["C", 0.9981, 0.3307, 0.0142], ["Si", 0.1671, 0.6664, 0.0574], ["Si", 0.3332, 0.9999, 0.0573], ["Si", 0.1659, 0.166, 0.0573], ["Si", 0.3329, 0.5001, 0.0568], ["Si", 0.4997, 0.8335, 0.0562], ["Si", 0.5011, 0.3341, 0.0573], ["Si", 0.6667, 0.6671, 0.0568], ["Si", 0.8329, 0.9992, 0.0561], ["Si", 0.6666, 0.1655, 0.057], ["Si", 0.8337, 0.5003, 0.0571], ["Si", 0.9995, 0.8327, 0.0569], ["Si", 0.9995, 0.3326, 0.0573], ["C", 0.1667, 0.5, 0.0713], ["C", 0.3333, 0.8333, 0.0713], ["C", 0.1667, 1.0, 0.0713], ["C", 0.3333, 0.3333, 0.0713], ["C", 0.5, 0.6667, 0.0713], ["C", 0.5, 0.1667, 0.0713], ["C", 0.6667, 0.5, 0.0713], ["C", 0.8333, 0.8333, 0.0713], ["C", 0.6667, 1.0, 0.0713], ["C", 0.8333, 0.3333, 0.0713], ["C", 0.0, 0.6667, 0.0713], ["C", 0.0, 0.1667, 0.0713], ["Si", 0.1667, 0.5, 0.1142], ["Si", 0.3333, 0.8333, 0.1142], ["Si", 0.1667, 1.0, 0.1142], ["Si", 0.3333, 0.3333, 0.1142], ["Si", 0.5, 0.6667, 0.1142], ["Si", 0.5, 0.1667, 0.1142], ["Si", 0.6667, 0.5, 0.1142], ["Si", 0.8333, 0.8333, 0.1142], ["Si", 0.6667, 1.0, 0.1142], ["Si", 0.8333, 0.3333, 0.1142], ["Si", 0.0, 0.6667, 0.1142], ["Si", 0.0, 0.1667, 0.1142], ["C", 0.1667, 0.6667, 0.1286], ["C", 0.3333, 0.0, 0.1286], ["C", 0.1667, 0.1667, 0.1286], ["C", 0.3333, 0.5, 0.1286], ["C", 0.5, 0.8333, 0.1286], ["C", 0.5, 0.3333, 0.1286], ["C", 0.6667, 0.6667, 0.1286], ["C", 0.8333, 0.0, 0.1286], ["C", 0.6667, 0.1667, 0.1286], ["C", 0.8333, 0.5, 0.1286], ["C", 0.0, 0.8333, 0.1286], ["C", 0.0, 0.3333, 0.1286], ["Si", 0.1667, 0.6667, 0.1714], ["Si", 0.3333, 0.0, 0.1714], ["Si", 0.1667, 0.1667, 0.1714], ["Si", 0.3333, 0.5, 0.1714], ["Si", 0.5, 0.8333, 0.1714], ["Si", 0.5, 0.3333, 0.1714], ["Si", 0.6667, 0.6667, 0.1714], ["Si", 0.8333, 0.0, 0.1714], ["Si", 0.6667, 0.1667, 0.1714], ["Si", 0.8333, 0.5, 0.1714], ["Si", 0.0, 0.8333, 0.1714], ["Si", 0.0, 0.3333, 0.1714], ["C", 1.0, 0.5, 0.1855], ["C", 0.1667, 0.8333, 0.1855], ["C", 0.0, 0.0, 0.1855], ["C", 0.1667, 0.3333, 0.1855], ["C", 0.3333, 0.6667, 0.1855], ["C", 0.3333, 0.1667, 0.1855], ["C", 0.5, 0.5, 0.1855], ["C", 0.6667, 0.8333, 0.1855], ["C", 0.5, 1.0, 0.1855], ["C", 0.6667, 0.3333, 0.1855], ["C", 0.8333, 0.6667, 0.1855], ["C", 0.8333, 0.1667, 0.1855], ["Si", 1.0, 0.5, 0.2285], ["Si", 0.1667, 0.8333, 0.2285], ["Si", 0.0, 0.0, 0.2285], ["Si", 0.1667, 0.3333, 0.2285], ["Si", 0.3333, 0.6667, 0.2285], ["Si", 0.3333, 0.1667, 0.2285], ["Si", 0.5, 0.5, 0.2285], ["Si", 0.6667, 0.8333, 0.2285], ["Si", 0.5, 1.0, 0.2285], ["Si", 0.6667, 0.3333, 0.2285], ["Si", 0.8333, 0.6667, 0.2285], ["Si", 0.8333, 0.1667, 0.2285], ["C", 0.1667, 0.6667, 0.2428], ["C", 0.3333, 0.0, 0.2428], ["C", 0.1667, 0.1667, 0.2428], ["C", 0.3333, 0.5, 0.2428], ["C", 0.5, 0.8333, 0.2428], ["C", 0.5, 0.3333, 0.2428], ["C", 0.6667, 0.6667, 0.2428], ["C", 0.8333, 0.0, 0.2428], ["C", 0.6667, 0.1667, 0.2428], ["C", 0.8333, 0.5, 0.2428], ["C", 0.0, 0.8333, 0.2428], ["C", 0.0, 0.3333, 0.2428], ["H", 0.1667, 0.6667, 0.2671], ["H", 0.3333, 0.0, 0.2671], ["H", 0.1667, 0.1667, 0.2671], ["H", 0.3333, 0.5, 0.2671], ["H", 0.5, 0.8333, 0.2671], ["H", 0.5, 0.3333, 0.2671], ["H", 0.6667, 0.6667, 0.2671], ["H", 0.8333, 0.0, 0.2671], ["H", 0.6667, 0.1667, 0.2671], ["H", 0.8333, 0.5, 0.2671], ["H", 0.0, 0.8333, 0.2671], ["H", 0.0, 0.3333, 0.2671], ["O", 0.1883, 0.8513, 0.6589], ["Sc", 0.5014, 0.7628, 0.687], ["O", 0.1207, 0.4477, 0.9154], ["O", 0.0974, 0.0442, 0.8666], ["O", 0.8804, 0.9008, 0.8029], ["O", 0.9055, 0.2285, 0.8325], ["O", 0.198, 0.1194, 0.816], ["O", 0.6734, 0.3548, 0.6606], ["O", 0.1665, 0.3638, 0.6581], ["O", 0.6467, 0.8121, 0.9604], ["O", 0.9951, 0.1537, 0.7777], ["O", 0.5753, 0.7353, 0.8992], ["O", 0.517, 0.3955, 0.8019], ["Al", 0.3297, 0.3416, 0.9484], ["O", 0.1906, 0.3857, 0.8544], ["Sc", 0.4929, 0.8287, 0.9278], ["O", 0.8455, 0.3169, 0.9143], ["O", 0.2629, 0.7708, 0.7712], ["Al", 0.5043, 0.0366, 0.7345], ["O", 0.0236, 0.8699, 0.7058], ["O", 0.1603, 0.3167, 0.9625], ["Sc", 0.9172, 0.6505, 0.8752], ["O", 0.1301, 0.6245, 0.7186], ["O", 0.4915, 0.9934, 0.6584], ["Sc", 0.8015, 0.2992, 0.688], ["Sc", 0.8385, 0.6958, 0.7984], ["Al", 0.3544, 0.4112, 0.6933], ["Sc", 0.2449, 0.2492, 0.8722], ["O", 0.8346, 0.6793, 0.6616], ["O", 0.8864, 0.8288, 0.9054], ["O", 0.4451, 0.6666, 0.7589], ["Al", 0.9358, 0.9972, 0.8864], ["Al", 0.5366, 0.3558, 0.8992], ["O", 0.9978, 0.1718, 0.903], ["Al", 0.0544, 0.0326, 0.7902], ["O", 0.7977, 0.9339, 0.8595], ["O", 0.8404, 0.4994, 0.7105], ["Sc", 0.8469, 0.1436, 0.7449], ["O", 0.3687, 0.0517, 0.7122], ["Al", 0.9578, 0.5138, 0.742], ["O", 0.9358, 0.3652, 0.7632], ["Sc", 0.4167, 0.8932, 0.8075], ["O", 0.8429, 0.1778, 0.9611], ["Al", 0.1669, 0.9561, 0.8407], ["O", 0.0119, 0.9848, 0.9619], ["O", 0.4994, 0.4388, 0.7177], ["Sc", 0.3314, 0.5525, 0.8298], ["Al", 0.3133, 0.695, 0.7402], ["O", 0.3445, 0.1904, 0.9645], ["Sc", 0.2141, 0.0947, 0.7275], ["O", 0.6712, 0.649, 0.771], ["Al", 0.5832, 0.4836, 0.8368], ["O", 0.3189, 0.6674, 0.9608], ["O", 0.4886, 0.4974, 0.6609], ["Sc", 0.0679, 0.87, 0.9327], ["O", 0.1742, 0.8221, 0.9643], ["O", 0.0243, 0.5418, 0.8635], ["O", 0.3669, 0.3398, 0.9109], ["O", 0.4441, 0.8547, 0.7194], ["Al", 0.9979, 0.2841, 0.9348], ["O", 0.853, 0.1851, 0.658], ["O", 0.0134, 0.6517, 0.9177], ["O", 0.4809, 0.0613, 0.7733], ["Sc", 0.4459, 0.4641, 0.7656], ["Al", 0.3496, 0.0131, 0.6737], ["O", 0.2973, 0.7135, 0.8374], ["Al", 0.0294, 0.2023, 0.6836], ["O", 0.6301, 0.0129, 0.9131], ["O", 0.4889, 0.0187, 0.9612], ["O", 0.6746, 0.8453, 0.658], ["O", 0.2592, 0.4495, 0.7912], ["Al", 0.6352, 0.7769, 0.7535], ["O", 0.3398, 0.158, 0.6575], ["Sc", 0.0444, 0.3365, 0.7981], ["O", 0.0178, 0.5256, 0.6593], ["Al", 0.1532, 0.5105, 0.6847], ["O", 0.478, 0.3375, 0.8612], ["O", 0.7024, 0.9595, 0.7659], ["O", 0.9551, 0.6446, 0.7657], ["O", 0.2935, 0.7364, 0.9048], ["Sc", 0.0216, 0.7064, 0.6888], ["Al", 0.1988, 0.7072, 0.8701], ["Sc", 0.7907, 0.0174, 0.8172], ["O", 0.4893, 0.4929, 0.9625], ["O", 0.3511, 0.0091, 0.8287], ["Al", 0.3925, 0.0888, 0.9382], ["O", 0.0145, 0.5033, 0.9639], ["Al", 0.6146, 0.7978, 0.8609], ["O", 0.3313, 0.24, 0.7589], ["Sc", 0.3952, 0.177, 0.796], ["O", 0.3193, 0.553, 0.7058], ["O", 0.5816, 0.8937, 0.8301], ["Sc", 0.9923, 0.348, 0.8749], ["Sc", 0.6997, 0.6989, 0.929], ["O", 0.6653, 0.7596, 0.7133], ["O", 0.9116, 0.0674, 0.7112], ["O", 0.2014, 0.2426, 0.7017], ["Sc", 0.8402, 0.4894, 0.9378], ["O", 0.823, 0.6557, 0.9623], ["O", 0.0033, 0.3457, 0.7024], ["Sc", 0.665, 0.5085, 0.6912], ["O", 0.7735, 0.5852, 0.8383], ["O", 0.5441, 0.2126, 0.9165], ["Al", 0.1177, 0.8002, 0.7761], ["O", 0.0006, 0.04, 0.6582], ["Sc", 0.8541, 0.8839, 0.6899], ["Al", 0.6851, 0.1739, 0.9325], ["O", 0.0631, 0.8166, 0.8124], ["O", 0.6881, 0.321, 0.9637], ["O", 0.5381, 0.6225, 0.8419], ["O", 0.1203, 0.9585, 0.7625], ["O", 0.6825, 0.1586, 0.7203], ["O", 0.7039, 0.5194, 0.906], ["Al", 0.163, 0.6164, 0.9337], ["O", 0.118, 0.8156, 0.8683], ["O", 0.3192, 0.6668, 0.6579], ["O", 0.2455, 0.0158, 0.9155]]}, "structure_after_r2scan": {"lattice_angstrom": [[9.228, 5.328, 0.0], [-9.228, 5.328, 0.0], [0.0, 0.0, 44.078]], "sites_fractional": [["Si", 0.002, 0.5045, 0.6213], ["Si", 0.1688, 0.8365, 0.6209], ["Si", 0.0002, 0.0079, 0.6217], ["Si", 0.1666, 0.339, 0.6209], ["Si", 0.3299, 0.6683, 0.6212], ["Si", 0.3332, 0.1678, 0.6215], ["Si", 0.4954, 0.4999, 0.623], ["Si", 0.6666, 0.8359, 0.6214], ["Si", 0.5012, 0.0015, 0.6214], ["Si", 0.6653, 0.3367, 0.6231], ["Si", 0.8321, 0.6688, 0.623], ["Si", 0.8345, 0.1685, 0.6211], ["C", 0.1658, 0.6697, 0.6067], ["C", 0.334, 0.0019, 0.6067], ["C", 0.168, 0.1717, 0.6077], ["C", 0.3334, 0.503, 0.6074], ["C", 0.4994, 0.8342, 0.6076], ["C", 0.4995, 0.3361, 0.6083], ["C", 0.6649, 0.6663, 0.6087], ["C", 0.8322, 0.0015, 0.6068], ["C", 0.6673, 0.1704, 0.6082], ["C", 0.8333, 0.5029, 0.6086], ["C", 0.9995, 0.8369, 0.609], ["C", 0.0, 0.3369, 0.6071], ["Si", 0.1666, 0.6672, 0.5643], ["Si", 0.3334, 0.0001, 0.5644], ["Si", 0.1669, 0.1676, 0.5647], ["Si", 0.3336, 0.5003, 0.5646], ["Si", 0.4998, 0.8333, 0.5647], ["Si", 0.5, 0.3339, 0.565], ["Si", 0.6662, 0.666, 0.5652], ["Si", 0.8329, 0.0, 0.5644], ["Si", 0.6667, 0.1675, 0.565], ["Si", 0.8332, 0.5004, 0.5651], ["Si", 0.9996, 0.8337, 0.5652], ["Si", 1.0, 0.334, 0.5644], ["C", 0.1667, 0.5, 0.5504], ["C", 0.3333, 0.8333, 0.5504], ["C", 0.1667, 1.0, 0.5504], ["C", 0.3333, 0.3333, 0.5504], ["C", 0.5, 0.6667, 0.5504], ["C", 0.5, 0.1667, 0.5504], ["C", 0.6667, 0.5, 0.5504], ["C", 0.8333, 0.8333, 0.5504], ["C", 0.6667, 1.0, 0.5504], ["C", 0.8333, 0.3333, 0.5504], ["C", 0.0, 0.6667, 0.5504], ["C", 0.0, 0.1667, 0.5504], ["Si", 0.1667, 0.5, 0.5075], ["Si", 0.3333, 0.8333, 0.5075], ["Si", 0.1667, 1.0, 0.5075], ["Si", 0.3333, 0.3333, 0.5075], ["Si", 0.5, 0.6667, 0.5075], ["Si", 0.5, 0.1667, 0.5075], ["Si", 0.6667, 0.5, 0.5075], ["Si", 0.8333, 0.8333, 0.5075], ["Si", 0.6667, 1.0, 0.5075], ["Si", 0.8333, 0.3333, 0.5075], ["Si", 0.0, 0.6667, 0.5075], ["Si", 0.0, 0.1667, 0.5075], ["C", 0.1667, 0.6667, 0.4932], ["C", 0.3333, 0.0, 0.4932], ["C", 0.1667, 0.1667, 0.4932], ["C", 0.3333, 0.5, 0.4932], ["C", 0.5, 0.8333, 0.4932], ["C", 0.5, 0.3333, 0.4932], ["C", 0.6667, 0.6667, 0.4932], ["C", 0.8333, 0.0, 0.4932], ["C", 0.6667, 0.1667, 0.4932], ["C", 0.8333, 0.5, 0.4932], ["C", 0.0, 0.8333, 0.4932], ["C", 0.0, 0.3333, 0.4932], ["Si", 0.1667, 0.6667, 0.4503], ["Si", 0.3333, 0.0, 0.4503], ["Si", 0.1667, 0.1667, 0.4503], ["Si", 0.3333, 0.5, 0.4503], ["Si", 0.5, 0.8333, 0.4503], ["Si", 0.5, 0.3333, 0.4503], ["Si", 0.6667, 0.6667, 0.4503], ["Si", 0.8333, 0.0, 0.4503], ["Si", 0.6667, 0.1667, 0.4503], ["Si", 0.8333, 0.5, 0.4503], ["Si", 0.0, 0.8333, 0.4503], ["Si", 0.0, 0.3333, 0.4503], ["C", 1.0, 0.5, 0.4362], ["C", 0.1667, 0.8333, 0.4362], ["C", 0.0, 0.0, 0.4362], ["C", 0.1667, 0.3333, 0.4362], ["C", 0.3333, 0.6667, 0.4362], ["C", 0.3333, 0.1667, 0.4362], ["C", 0.5, 0.5, 0.4362], ["C", 0.6667, 0.8333, 0.4362], ["C", 0.5, 1.0, 0.4362], ["C", 0.6667, 0.3333, 0.4362], ["C", 0.8333, 0.6667, 0.4362], ["C", 0.8333, 0.1667, 0.4362], ["Si", 1.0, 0.5, 0.3932], ["Si", 0.1667, 0.8333, 0.3932], ["Si", 0.0, 0.0, 0.3932], ["Si", 0.1667, 0.3333, 0.3932], ["Si", 0.3333, 0.6667, 0.3932], ["Si", 0.3333, 0.1667, 0.3932], ["Si", 0.5, 0.5, 0.3932], ["Si", 0.6667, 0.8333, 0.3932], ["Si", 0.5, 1.0, 0.3932], ["Si", 0.6667, 0.3333, 0.3932], ["Si", 0.8333, 0.6667, 0.3932], ["Si", 0.8333, 0.1667, 0.3932], ["C", 0.1667, 0.6667, 0.3789], ["C", 0.3333, 0.0, 0.3789], ["C", 0.1667, 0.1667, 0.3789], ["C", 0.3333, 0.5, 0.3789], ["C", 0.5, 0.8333, 0.3789], ["C", 0.5, 0.3333, 0.3789], ["C", 0.6667, 0.6667, 0.3789], ["C", 0.8333, 0.0, 0.3789], ["C", 0.6667, 0.1667, 0.3789], ["C", 0.8333, 0.5, 0.3789], ["C", 0.0, 0.8333, 0.3789], ["C", 0.0, 0.3333, 0.3789], ["H", 0.1667, 0.6667, 0.3546], ["H", 0.3333, 0.0, 0.3546], ["H", 0.1667, 0.1667, 0.3546], ["H", 0.3333, 0.5, 0.3546], ["H", 0.5, 0.8333, 0.3546], ["H", 0.5, 0.3333, 0.3546], ["H", 0.6667, 0.6667, 0.3546], ["H", 0.8333, 0.0, 0.3546], ["H", 0.6667, 0.1667, 0.3546], ["H", 0.8333, 0.5, 0.3546], ["H", 0.0, 0.8333, 0.3546], ["H", 0.0, 0.3333, 0.3546], ["Si", 0.0028, 0.4989, 0.0012], ["Si", 0.1721, 0.8367, 0.0], ["Si", 0.9987, 0.9921, 0.9982], ["Si", 0.1616, 0.3258, 0.0011], ["Si", 0.3279, 0.6626, 0.9981], ["Si", 0.3338, 0.1671, 0.0031], ["Si", 0.5007, 0.4986, 0.0004], ["Si", 0.6626, 0.8264, 0.9974], ["Si", 0.4985, 1.0, 0.9998], ["Si", 0.6686, 0.3272, 0.0007], ["Si", 0.8328, 0.662, 0.9996], ["Si", 0.8328, 0.1617, 0.9996], ["C", 0.1676, 0.6672, 0.0142], ["C", 0.3353, 0.0011, 0.0153], ["C", 0.1637, 0.1616, 0.0149], ["C", 0.3309, 0.4969, 0.0134], ["C", 0.4973, 0.8303, 0.0122], ["C", 0.5032, 0.3334, 0.0148], ["C", 0.6669, 0.6646, 0.0137], ["C", 0.8313, 0.9941, 0.0125], ["C", 0.6668, 0.1611, 0.0146], ["C", 0.8338, 0.4969, 0.0143], ["C", 0.0004, 0.8285, 0.0138], ["C", 0.9983, 0.3294, 0.0144], ["Si", 0.167, 0.6671, 0.057], ["Si", 0.3337, 0.0, 0.0576], ["Si", 0.1654, 0.1652, 0.0574], ["Si", 0.3328, 0.4998, 0.0567], ["Si", 0.4996, 0.8328, 0.0561], ["Si", 0.5011, 0.3338, 0.0574], ["Si", 0.6669, 0.6666, 0.0567], ["Si", 0.8326, 0.9984, 0.0561], ["Si", 0.6666, 0.1652, 0.0571], ["Si", 0.8335, 0.4998, 0.0571], ["Si", 1.0, 0.8323, 0.0567], ["Si", 0.9995, 0.3323, 0.0572], ["C", 0.1667, 0.5, 0.0713], ["C", 0.3333, 0.8333, 0.0713], ["C", 0.1667, 1.0, 0.0713], ["C", 0.3333, 0.3333, 0.0713], ["C", 0.5, 0.6667, 0.0713], ["C", 0.5, 0.1667, 0.0713], ["C", 0.6667, 0.5, 0.0713], ["C", 0.8333, 0.8333, 0.0713], ["C", 0.6667, 1.0, 0.0713], ["C", 0.8333, 0.3333, 0.0713], ["C", 0.0, 0.6667, 0.0713], ["C", 0.0, 0.1667, 0.0713], ["Si", 0.1667, 0.5, 0.1142], ["Si", 0.3333, 0.8333, 0.1142], ["Si", 0.1667, 1.0, 0.1142], ["Si", 0.3333, 0.3333, 0.1142], ["Si", 0.5, 0.6667, 0.1142], ["Si", 0.5, 0.1667, 0.1142], ["Si", 0.6667, 0.5, 0.1142], ["Si", 0.8333, 0.8333, 0.1142], ["Si", 0.6667, 1.0, 0.1142], ["Si", 0.8333, 0.3333, 0.1142], ["Si", 0.0, 0.6667, 0.1142], ["Si", 0.0, 0.1667, 0.1142], ["C", 0.1667, 0.6667, 0.1286], ["C", 0.3333, 0.0, 0.1286], ["C", 0.1667, 0.1667, 0.1286], ["C", 0.3333, 0.5, 0.1286], ["C", 0.5, 0.8333, 0.1286], ["C", 0.5, 0.3333, 0.1286], ["C", 0.6667, 0.6667, 0.1286], ["C", 0.8333, 0.0, 0.1286], ["C", 0.6667, 0.1667, 0.1286], ["C", 0.8333, 0.5, 0.1286], ["C", 0.0, 0.8333, 0.1286], ["C", 0.0, 0.3333, 0.1286], ["Si", 0.1667, 0.6667, 0.1714], ["Si", 0.3333, 0.0, 0.1714], ["Si", 0.1667, 0.1667, 0.1714], ["Si", 0.3333, 0.5, 0.1714], ["Si", 0.5, 0.8333, 0.1714], ["Si", 0.5, 0.3333, 0.1714], ["Si", 0.6667, 0.6667, 0.1714], ["Si", 0.8333, 0.0, 0.1714], ["Si", 0.6667, 0.1667, 0.1714], ["Si", 0.8333, 0.5, 0.1714], ["Si", 0.0, 0.8333, 0.1714], ["Si", 0.0, 0.3333, 0.1714], ["C", 1.0, 0.5, 0.1855], ["C", 0.1667, 0.8333, 0.1855], ["C", 0.0, 0.0, 0.1855], ["C", 0.1667, 0.3333, 0.1855], ["C", 0.3333, 0.6667, 0.1855], ["C", 0.3333, 0.1667, 0.1855], ["C", 0.5, 0.5, 0.1855], ["C", 0.6667, 0.8333, 0.1855], ["C", 0.5, 1.0, 0.1855], ["C", 0.6667, 0.3333, 0.1855], ["C", 0.8333, 0.6667, 0.1855], ["C", 0.8333, 0.1667, 0.1855], ["Si", 1.0, 0.5, 0.2285], ["Si", 0.1667, 0.8333, 0.2285], ["Si", 0.0, 0.0, 0.2285], ["Si", 0.1667, 0.3333, 0.2285], ["Si", 0.3333, 0.6667, 0.2285], ["Si", 0.3333, 0.1667, 0.2285], ["Si", 0.5, 0.5, 0.2285], ["Si", 0.6667, 0.8333, 0.2285], ["Si", 0.5, 1.0, 0.2285], ["Si", 0.6667, 0.3333, 0.2285], ["Si", 0.8333, 0.6667, 0.2285], ["Si", 0.8333, 0.1667, 0.2285], ["C", 0.1667, 0.6667, 0.2428], ["C", 0.3333, 0.0, 0.2428], ["C", 0.1667, 0.1667, 0.2428], ["C", 0.3333, 0.5, 0.2428], ["C", 0.5, 0.8333, 0.2428], ["C", 0.5, 0.3333, 0.2428], ["C", 0.6667, 0.6667, 0.2428], ["C", 0.8333, 0.0, 0.2428], ["C", 0.6667, 0.1667, 0.2428], ["C", 0.8333, 0.5, 0.2428], ["C", 0.0, 0.8333, 0.2428], ["C", 0.0, 0.3333, 0.2428], ["H", 0.1667, 0.6667, 0.2671], ["H", 0.3333, 0.0, 0.2671], ["H", 0.1667, 0.1667, 0.2671], ["H", 0.3333, 0.5, 0.2671], ["H", 0.5, 0.8333, 0.2671], ["H", 0.5, 0.3333, 0.2671], ["H", 0.6667, 0.6667, 0.2671], ["H", 0.8333, 0.0, 0.2671], ["H", 0.6667, 0.1667, 0.2671], ["H", 0.8333, 0.5, 0.2671], ["H", 0.0, 0.8333, 0.2671], ["H", 0.0, 0.3333, 0.2671], ["O", 0.1832, 0.8441, 0.6588], ["Sc", 0.4923, 0.7272, 0.6871], ["O", 0.1039, 0.4198, 0.9157], ["O", 0.0731, 0.0074, 0.8644], ["O", 0.8652, 0.8625, 0.8029], ["O", 0.8964, 0.1979, 0.8311], ["O", 0.1816, 0.0781, 0.8142], ["O", 0.6681, 0.3464, 0.6606], ["O", 0.1633, 0.3505, 0.6588], ["O", 0.6417, 0.7996, 0.9604], ["O", 0.9801, 0.1152, 0.7764], ["O", 0.5633, 0.7098, 0.8993], ["O", 0.503, 0.358, 0.8029], ["Al", 0.3276, 0.3337, 0.9493], ["O", 0.1769, 0.3414, 0.8579], ["Sc", 0.486, 0.8088, 0.9275], ["O", 0.8282, 0.2914, 0.9148], ["O", 0.2479, 0.7307, 0.7711], ["Al", 0.4877, 0.0054, 0.7337], ["O", 0.0132, 0.8514, 0.7059], ["O", 0.1585, 0.3093, 0.9631], ["Sc", 0.9074, 0.624, 0.8751], ["O", 0.1211, 0.6042, 0.7177], ["O", 0.4919, 0.9989, 0.6584], ["Sc", 0.7813, 0.2764, 0.6881], ["Sc", 0.825, 0.6563, 0.7983], ["Al", 0.3365, 0.383, 0.6921], ["Sc", 0.2261, 0.2002, 0.8788], ["O", 0.8322, 0.6707, 0.6614], ["O", 0.8706, 0.8037, 0.9057], ["O", 0.434, 0.6316, 0.7576], ["Al", 0.9168, 0.9669, 0.8852], ["Al", 0.5252, 0.33, 0.9006], ["O", 0.9841, 0.1415, 0.903], ["Al", 0.0372, 0.9928, 0.7891], ["O", 0.7784, 0.9029, 0.8591], ["O", 0.8292, 0.4784, 0.7101], ["Sc", 0.8273, 0.1116, 0.7449], ["O", 0.3532, 0.0239, 0.7122], ["Al", 0.9485, 0.4826, 0.7403], ["O", 0.9273, 0.3344, 0.7622], ["Sc", 0.3996, 0.8526, 0.807], ["O", 0.836, 0.1657, 0.9621], ["Al", 0.1511, 0.9224, 0.8393], ["O", 0.0012, 0.9774, 0.9619], ["O", 0.4809, 0.408, 0.7166], ["Sc", 0.3148, 0.5061, 0.833], ["Al", 0.3042, 0.6643, 0.7393], ["O", 0.3395, 0.1823, 0.9655], ["Sc", 0.1984, 0.0676, 0.7276], ["O", 0.6572, 0.6113, 0.771], ["Al", 0.5687, 0.4448, 0.8378], ["O", 0.3111, 0.6595, 0.9607], ["O", 0.483, 0.4936, 0.6613], ["Sc", 0.0498, 0.8574, 0.9329], ["O", 0.2015, 0.8654, 0.9632], ["O", 0.0125, 0.5125, 0.8646], ["O", 0.3661, 0.3343, 0.9121], ["O", 0.4371, 0.8257, 0.719], ["Al", 0.9803, 0.2555, 0.9342], ["O", 0.8477, 0.1739, 0.6579], ["O", 0.0112, 0.64, 0.9186], ["O", 0.4638, 0.0221, 0.7728], ["Sc", 0.432, 0.4293, 0.7664], ["Al", 0.3435, 0.0059, 0.673], ["O", 0.2852, 0.6728, 0.838], ["Al", 0.0141, 0.1848, 0.6835], ["O", 0.6207, 0.993, 0.9133], ["O", 0.4924, 0.0153, 0.962], ["O", 0.6662, 0.8331, 0.6586], ["O", 0.2507, 0.4143, 0.7931], ["Al", 0.6241, 0.7396, 0.7531], ["O", 0.3347, 0.1547, 0.6582], ["Sc", 0.0348, 0.3002, 0.7963], ["O", 0.0162, 0.5182, 0.6589], ["Al", 0.1427, 0.4935, 0.6842], ["O", 0.4641, 0.3014, 0.8629], ["O", 0.6904, 0.922, 0.7651], ["O", 0.9415, 0.6074, 0.7653], ["O", 0.2841, 0.7115, 0.9043], ["Sc", 0.015, 0.6899, 0.6883], ["Al", 0.1884, 0.6784, 0.8697], ["Sc", 0.7771, 0.9824, 0.8163], ["O", 0.4884, 0.4879, 0.9629], ["O", 0.3353, 0.9701, 0.8283], ["Al", 0.3589, 0.0553, 0.9407], ["O", 0.0127, 0.4995, 0.9641], ["Al", 0.5978, 0.7628, 0.8602], ["O", 0.319, 0.2082, 0.7591], ["Sc", 0.3803, 0.1386, 0.7959], ["O", 0.3053, 0.5277, 0.7056], ["O", 0.5668, 0.856, 0.8287], ["Sc", 0.981, 0.3155, 0.8737], ["Sc", 0.6831, 0.6717, 0.9299], ["O", 0.6602, 0.7184, 0.7124], ["O", 0.8918, 0.0455, 0.7099], ["O", 0.1817, 0.2187, 0.703], ["Sc", 0.8358, 0.4706, 0.9376], ["O", 0.8261, 0.6502, 0.962], ["O", 0.9891, 0.3306, 0.7019], ["Sc", 0.6554, 0.502, 0.6931], ["O", 0.76, 0.5493, 0.839], ["O", 0.5173, 0.1804, 0.9184], ["Al", 0.1037, 0.7631, 0.7754], ["O", 0.9949, 0.0279, 0.6583], ["Sc", 0.8469, 0.8655, 0.6886], ["Al", 0.662, 0.1503, 0.9333], ["O", 0.048, 0.7772, 0.8119], ["O", 0.6817, 0.315, 0.9641], ["O", 0.5249, 0.5854, 0.8431], ["O", 0.1086, 0.9225, 0.7619], ["O", 0.6667, 0.1336, 0.7209], ["O", 0.6944, 0.4937, 0.9069], ["Al", 0.1549, 0.591, 0.9326], ["O", 0.1093, 0.7883, 0.8681], ["O", 0.316, 0.6577, 0.6582], ["O", 0.2219, 0.0246, 0.9145]]}, "definitions": "The barrier for holes is the channel's valence edge less the insulator's, and that for electrons is the insulator's conduction edge less the channel's. By our own rule, the glass's valence edge passes over one filled level for every 20 anions, which in oxides usually puts it 0.2 to 0.7 eV under the highest, and with nitrogen can put it further. Its conduction edge passes over up to as many empty levels that are spread over fewer than ten atoms.", "notes_on_the_results": {"known_limit": "Against 12 measured cases on GaN and SiC, ten of this method's conduction edges were within about 0.8 eV, as often high as low. MgO's was about 3 eV too low, and that of an oxide of Al and Ti 1.5 eV too high. So a change in the barrier for electrons between insulators was no better than predicting none. "}, "run_times": ["r²SCAN and HSE06 on the channel's crystal (8 atoms): 8 s on 16 vCPUs (Intel Xeon).", "melt, quench and vibrations of the glass with PET-MAD, 6 runs (115 atoms): 2,733 to 3,621 s each on 4 vCPUs (AMD EPYC).", "r²SCAN relaxation of the glass in the DFT code, 6 runs (115 atoms): 91 to 997 s each on 16 vCPUs (AMD EPYC, Intel Xeon).", "levels of the glass in the DFT code, once with HSE06 and twice with dielectric-dependent PBE0, 6 runs (115 atoms): 231 to 349 s each on 16 vCPUs (AMD EPYC, Intel Xeon).", "melt and quench of the insulator on the channel with PET-MAD, 10 runs (285 atoms): 828 to 1,966 s each on 16 vCPUs (AMD EPYC, Intel Xeon).", "r²SCAN relaxation of the stack in the DFT code, 10 runs (381 atoms): 165 to 398 s each on 16 vCPUs (AMD EPYC)."]}